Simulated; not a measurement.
{"formula": "SmCoGe2", "space_group": "Cmcm", "property": "Bader charges", "method": {"name": "r²SCAN, with Bader's analysis of the density", "program": "our DFT code", "known_error": "In our tests on ten compounds of lanthanides with 4f in the core, our DFT code's charge on the lanthanide was 0.03 to 0.08 e higher than VASP's, and no other element's differed by more."}, "notes": ["Sites are numbered by element in the order of the structure's list, and are given only where an element's atoms differ by 0.05 e or more.", "A Bader charge is not an oxidation state: in a salt it's usually smaller, and in an alloy it also counts how the atoms share the space.", "Our own script averages the atoms' charges, and gives any maximum of the density on a bond between two like atoms of a non-metal or metalloid to those atoms.", "Electrons between the atoms, as in an electride, count as an atom's unless the density has a maximum there.", "The remaining notes are on the crystal's structure and ground state.", "Sm is calculated as trivalent, with its 4f electrons held in the core, so their moment and levels are left out. Its PAW file is pslibrary's, regenerated with an added f projector that was set by agreement with VASP."], "caution": "The crystal's structure or ground state is in some doubt; see the notes after the results.", "structure": {"cell": {"a": 4.194, "b": 16.468, "c": 4.171}, "sites": [["Sm", "4c", 0, 0.1091, 0.25], ["Co", "4c", 0, 0.3176, 0.25], ["Ge", "4c", 0, 0.4547, 0.25], ["Ge", "4c", 0, 0.7497, 0.25]], "relaxed_in": "r²SCAN", "starting_structure": "a calculated one from the Materials Project"}, "values": {"mean_charges_e": {"Sm": 1.56, "Co": -0.5, "Ge": -0.53}, "charges_of_unlike_sites_e": {"Ge1": -0.77, "Ge2": -0.29}, "mean_basin_volumes_Å3": {"Sm": 18.5, "Co": 14.1, "Ge": 19.7}}, "ground_state": {"method": "r²SCAN", "program": "our DFT code", "energy_above_hull_meV_per_atom": 0, "magnetic_order_without_4f_moments": "none"}, "notes_on_the_results": {"notes": ["The remaining notes are on the crystal's structure and ground state.", "Learned potentials relaxed some other structures of this formula and put them higher, and DFT didn't calculate them, so one may still be lower."]}, "run_times": {"this_property": ["Our DFT code, r²SCAN single point with Bader charges (8 atoms, 576 k-points): 45 s on 4 vCPUs (AMD EPYC)."]}}